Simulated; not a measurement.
{"formula": "TiPt2Zn2", "space_group": "Cmmm", "property": "relaxed structure and formation energy", "method": {"name": "r²SCAN", "program": "our DFT code", "known_error": "On alloys and other crystals with few anions or none in our tests, it missed measured formation enthalpies by 0.05 eV per atom and volumes by 1.5% on average. Its competing phases and elements may have used any of our builds. Put on one zero, their energies agreed within 0.13 meV per atom in nine of ten, but about one magnetic run in fifty ended in another state."}, "notes": ["A learned potential took the relaxation's first steps, and DFT finished it. No distortion of lower symmetry was looked for, except any that an order of spins or orbitals brings, so the crystal may be unstable against one.", "The values with spin–orbit coupling rest on a further run, with no atom moved. All the others leave it out. In our tests on six compounds, our DFT code and VASP differed by 0.01 eV per atom on average in the coupling's effect on the formation energy.", "The hull is built from a list of measured and predicted phases of these elements, in the same method. Most of those were relaxed by a learned potential and then loosely by DFT, which in a few left the potential's cell as it was.", "In our tests the cohesive energies of 22 transition metals missed by 0.4 eV per atom on average, and a compound carries its elements' errors in proportion.", "The states at the Fermi level are averaged over about 0.1 eV.", "The formation energy is relative to ω-Ti (lower in r²SCAN than its usual form), fcc Pt and hcp Zn.", "Our list of phases has no other structure of this formula, so none was compared."], "values": {"formation_energy_eV_per_atom": -0.662, "energy_above_hull_meV_per_atom": 95, "cohesive_energy_eV_per_atom": 4.46, "band_gap_eV": 0.0, "states_at_fermi_level_per_eV_per_atom": 0.39, "unenhanced_sommerfeld_coefficient_mJ_per_K2_per_mol_of_atoms": 0.93, "density_g_per_cm3": 12.94, "volume_Å3_per_atom": 14.6, "magnetic_order": "none", "list_of_orders": [{"order": "spins opposed in half of the Ti–Ti pairs at 2.75 Å and all at 3.90 Å (0.2 μB on Ti)", "energy_meV_per_magnetic_atom": -5.1}, {"order": "spins opposed in none of the Ti–Ti pairs at 2.75 Å and all at 3.90 Å (0.4 μB on Ti)", "energy_meV_per_magnetic_atom": -4.9}, {"order": "parallel spins (0.4 μB on Ti)", "energy_meV_per_magnetic_atom": -4.3}, {"order": "parallel spins (0.2 μB on Ti)", "energy_meV_per_magnetic_atom": -2.6}, {"order": "no moments", "energy_meV_per_magnetic_atom": 0}], "formation_energy_with_spin_orbit_eV_per_atom": -0.645, "band_gap_with_spin_orbit_eV": 0.0, "states_at_fermi_level_with_spin_orbit_per_eV_per_atom": 0.39, "dimensions_of_bonding": 3, "is_polar": false, "nearest_neighbours_Å": {"Zn–Zn": 2.43, "Pt–Zn": 2.68, "Ti–Zn": 2.68}, "neighbours": {"Ti": "2 Zn at 2.68 Å, 2 Ti at 2.75 Å and 8 Pt at 2.80 Å [cuboctahedron]", "Pt": "6 Zn (4 at 2.68 and 2 at 3.01 Å), 3 Pt (2 at 2.75 and 1 at 2.92 Å) and 4 Ti at 2.80 Å", "Zn": "4 Zn (2 at 2.43 and 2 at 2.75 Å), 6 Pt (4 at 2.68 and 2 at 3.01 Å) and 1 Ti at 2.68 Å"}, "lowest_mixture_of_other_formulas": [{"formula": "TiPt2Zn", "space_group": "I4/mmm", "share_of_atoms": 0.533, "formation_energy_eV_per_atom": -0.906, "structure_is_from": "our own calculations"}, {"formula": "PtZn3", "space_group": "I4/mmm", "share_of_atoms": 0.267, "formation_energy_eV_per_atom": -0.441, "structure_is_from": "the Materials Project"}, {"formula": "TiPtZn", "space_group": "Cmcm", "share_of_atoms": 0.2, "formation_energy_eV_per_atom": -0.786, "structure_is_by_analogy": true}], "energy_above_that_mixture_meV_per_atom": 95}, "structure": {"cell": {"a": 3.893, "b": 13.642, "c": 2.749}, "sites": [["Ti", "2a", 0, 0, 0], ["Pt", "4j", 0, 0.3928, 0.5], ["Zn", "4i", 0, 0.1965, 0]], "relaxed_in": "r²SCAN", "before_relaxation": {"source": "a calculated one from the Alexandria database", "space_group": "Cmmm", "cell": {"a": 3.914, "b": 13.837, "c": 2.779}, "sites": [["Ti", "2a", 0, 0, 0], ["Pt", "4j", 0, 0.3948, 0.5], ["Zn", "4i", 0, 0.1954, 0]]}}, "notes_on_the_results": {"notes": ["This is the lowest state found from nine collinear starts. The list's distances and energies, per Ti, are from rougher runs with fewer k-points, on the structure relaxed from parallel spins. The differences below zero are too small for those runs to tell, and the lowest had no final run."]}, "run_times": {"relaxation_and_ground_state": ["The learned potential PET-MAD, first guess at the structure, which DFT may not use (5 atoms): 15 s on 4 vCPUs (Intel Xeon).", "Our DFT code, r²SCAN single point, 12 runs: from 8 s (5 atoms, 432 k-points, light settings) to 87 s (10 atoms, 216 k-points, spin-polarised, light settings) on 4 vCPUs (Intel Xeon), summing to 4.7 min.", "Our DFT code, r²SCAN single point, 3 runs (spin-polarised, light settings): from 11 s (10 atoms, 240 k-points) to 30 s (20 atoms, 144 k-points) on 16 vCPUs (Intel Xeon), summing to 52 s.", "Our DFT code, r²SCAN relaxation, 8 runs: from 4 s (5 atoms, 576 k-points, spin-polarised, 2 steps) to 20 s (5 atoms, 576 k-points, spin-polarised, 6 steps) on 16 vCPUs, summing to 73 s.", "Our DFT code, r²SCAN single point with band energies (5 atoms, 560 k-points, bands at 485 k-points): 17 s on 4 vCPUs (Intel Xeon).", "Our DFT code, r²SCAN single point with density of states (5 atoms, 288 k-points, 2,304-point k-mesh for the density of states): 14 s on 4 vCPUs (Intel Xeon).", "Our DFT code, r²SCAN+SOC single point with density of states (5 atoms, 288 k-points, 2,304-point k-mesh for the density of states): 18 s on 16 vCPUs (Intel Xeon).", "Together these used 60 vCPU-minutes."]}}